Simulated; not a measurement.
{"material": "Pmmn TaNi₃(010) on Pm-3m FeCo(110)", "family": "joints between two conductors", "design": {"substrate": "FeCo", "film": "TaNi3", "fit": 1}, "method": "One abrupt interface between two stoichiometric slabs in vacuum, at 0 K, with the film strained to the substrate. Indices are on the axes of each space group's standard setting. Each crystal was relaxed beforehand in r²SCAN+rVV10 in VASP. The learned potential PET-MAD ranked its faces and endings, and with D3 chose the arrangement, and but for magnetic metals and some other magnets set the film's thinning and inner displacements and each slab's far face, which DFT holds as they are. r²SCAN+rVV10 in our DFT code (PAW, 480 eV, dipole correction) relaxed up to 6 Å on each side of the interface, and the same atoms of each slab alone, for up to three pairs of endings. The values are those of the pair with the highest work of separation less the cost of its two cuts, which is the potential's less what the bare slabs gain in DFT.", "check_against_measurements": {"summary": "The works were compared with published values for 30 pairs. The 6 pairs of solid elements, whose values rest on estimated surface energies, were 0.27 J/m² off (root mean square), but the 24 of a metal on a carbide, nitride or boride, mostly measured as liquid drops and then raised by 28% (the median by which the solid metals' calculated surface energies exceed their liquids' measured surface tensions), were 1.3 J/m² too high on average, and their differences hardly beat predicting none (1.15 against 1.26 J/m²). The work functions of 41 faces, nearly all of elements, were 0.31 eV off, and 0.11 eV too low on average. Works between other compounds, and the distance, are unchecked. About a fifth of the library was added after this comparison: most of its magnets, ordered alloys and semimetals, every crystal of over 24 atoms, and those with Pr, Nd or a noble gas.", "properties": {"work of separation": {"bar": "missed, with an error in a change of 1.18 J/m², against a bar of 0.45 and 1.44 for predicting no change", "least_change_taken_as_resolved": "1.45 J/m²"}, "contact potential": {"bar": "missed, with an error in a change of 0.41 eV, against a bar of 0.30 and 0.82 for predicting no change", "least_change_taken_as_resolved": "0.45 eV"}}}, "warnings": ["Nothing tests how far the two crystals would react in time, or whether this interface could be grown. Other faces, endings or oxygen contents can give very different values."], "substrate": {"formula": "FeCo", "space_group": "Pm-3m", "lattice_lengths_A": [2.828, 2.828, 2.828], "face": "(110)", "cells_in_the_ending": 1, "outer_planes_before_relaxing": "FeCo, FeCo at 2.0 Å", "on_the_relaxed_bare_face": "each element's outermost atom lies at a depth of 0.0 Å for Fe and 0.1 Å for Co", "bare_work_function_eV": 5.01}, "film": {"formula": "TaNi3", "space_group": "Pmmn", "lattice_lengths_A": [4.198, 5.043, 4.493], "face": "(010)", "cells_in_the_ending": 1, "outer_planes_before_relaxing": "Ni₂, TaNi at 1.3 Å, Ni₂ at 2.5 Å", "on_the_relaxed_bare_face": "each element's outermost atom lies at a depth of 0.0 Å for Ni and 1.2 Å for Ta", "note": "The lattice lengths are the unstrained crystal's, and the bare levels the strained film's.", "bare_work_function_eV": 4.8}, "fit": "3 cells of TaNi₃(010) on 5 of FeCo(110), with [100] along [1-10], in 56.5 Å² and 120 atoms; the film is strained by +4.9% and −4.7% in the plane and +0.2% along its normal", "values": {"work_of_separation_J_per_m2": 4.53, "shortest_distance_across_A": 2.19, "contact_potential_eV": -0.21}, "standard_errors": {"contact_potential_eV": 0.14, "shortest_distance_across_A": 0.03}, "definitions": {"work_of_separation_J_per_m2": "The energy to part the interface into two relaxed slabs, with the film still strained.", "shortest_distance_across_A": "The shortest distance between an atom of the substrate and one of the film.", "contact_potential_eV": "The film's work function less the substrate's, on the bare faces that join.", "standard_errors": "Rough allowances for tied endings, a field in a slab, charge in r²SCAN's bands or a semimetal's gap on the k-mesh. They aren't statistical, and leave out the method's own error."}, "search": ["the learned potential PET-MAD, with D3's dispersion, relaxed 30 placings of 3 pairs of endings, and has a work of separation of 4.91 J/m² for this one", "FeCo ends, before relaxing and in one cell of its face, in FeCo, FeCo at 2.0 Å", "TaNi₃ ends, before relaxing and in one cell of its face, in Ni₂, TaNi at 1.3 Å, Ni₂ at 2.5 Å", "the potential has no spin, and was given Cr in place of Fe and Ni in place of Co", "in the search, ferromagnetic FeCo kept its bulk's structure throughout"], "other_endings": ["in the same DFT with TaNi₃ ending in TaNi, Ni₂ at 1.3 Å, TaNi at 2.5 Å, which ranks 0.20 J/m² behind: contact potential −1.10 eV and work of separation 4.33 J/m², with a bare work function of 3.91 eV for TaNi₃ and Ni–Fe nearest across (its joined cell's furthest atom, of Ni, moved 0.58 Å; less sure, for an unsettled relaxation)", "in the same DFT with TaNi₃ ending in Ni, TaNi at 1.3 Å, Ni₂ at 2.5 Å (the cut goes through a plane of Ni₂, and leaves it partly filled, with Ni), which ranks 0.21 J/m² behind: contact potential −0.49 eV and work of separation 4.52 J/m², with a bare work function of 4.53 eV for TaNi₃ and Ni–Fe nearest across (its joined cell's furthest atom, of Ni, moved 1.56 Å; less sure, for a rearranged joined cell)", "another pair of endings ties with the first, in this ranking or in the potential's alone, so its values could have come first"], "bonding": "shortest distance across 2.19 Å (Ni–Fe, the film's atom first); contacts within 1.17 times their covalent radii and 0.7 Å of both atoms' shortest: Ni–Fe 21.2 per nm² at 2.19–2.95 Å, Ni–Co 15.9 per nm² at 2.23–2.73 Å, Ta–Co 3.5 per nm² at 3.06–3.12 Å", "structure": {"cell_A": [[0.0, 3.999, 0.0], [-14.14, 0.0, 0.0], [0.0, 0.0, 38.4]], "symbols": "Fe Co Fe Co Fe Co Fe Co Fe Co Fe Co Fe Co Fe Co Fe Co Fe Co Fe Co Fe Co Fe Co Fe Co Fe Co Fe Co Fe Co Fe Co Fe Co Fe Co Fe Co Fe Co Fe Co Fe Co Fe Co Fe Co Fe Co Fe Co Fe Co Fe Co Ta Ni Ni Ni Ta Ni Ni Ni Ta Ni Ni Ni Ta Ni Ni Ni Ta Ni Ni Ni Ta Ni Ni Ni Ta Ni Ni Ni Ta Ni Ni Ni Ta Ni Ni Ni Ta Ni Ni Ni Ta Ni Ni Ni Ta Ni Ni Ni Ta Ni Ni Ni Ta Ni Ni Ni Ta Ni Ni Ni", "substrate_atoms": 60, "positions_from_the_learned_potential_A": [[-11.31, 2.0, 7.7], [-9.9, 0.0, 7.7], [-11.31, 0.0, 9.7], [-9.9, 2.0, 9.7], [-11.31, 2.0, 11.69], [-9.9, 0.0, 11.69], [-11.31, 0.0, 13.69], [-9.9, 2.0, 13.69], [-11.31, 2.0, 15.69], [-9.9, 0.0, 15.69], [-11.31, 0.0, 17.69], [-9.9, 2.0, 17.69], [-8.48, 2.0, 7.7], [-7.07, 0.0, 7.7], [-8.48, 0.0, 9.7], [-7.07, 2.0, 9.7], [-8.48, 2.0, 11.69], [-7.07, 0.0, 11.69], [-8.48, 0.0, 13.69], [-7.07, 2.0, 13.69], [-8.48, 2.0, 15.69], [-7.07, 0.0, 15.69], [-8.48, 0.0, 17.69], [-7.07, 2.0, 17.69], [-5.66, 2.0, 7.7], [-4.24, 0.0, 7.7], [-5.66, 0.0, 9.7], [-4.24, 2.0, 9.7], [-5.66, 2.0, 11.69], [-4.24, 0.0, 11.69], [-5.66, 0.0, 13.69], [-4.24, 2.0, 13.69], [-5.66, 2.0, 15.69], [-4.24, 0.0, 15.69], [-5.66, 0.0, 17.69], [-4.24, 2.0, 17.69], [-2.83, 2.0, 7.7], [-1.41, 0.0, 7.7], [-2.83, 0.0, 9.7], [-1.41, 2.0, 9.7], [-2.83, 2.0, 11.69], [-1.41, 0.0, 11.69], [-2.83, 0.0, 13.69], [-1.41, 2.0, 13.69], [-2.83, 2.0, 15.69], [-1.41, 0.0, 15.69], [-2.83, 0.0, 17.69], [-1.41, 2.0, 17.69], [0.0, 2.0, 7.7], [-12.73, 0.0, 7.7], [0.0, 0.0, 9.7], [-12.73, 2.0, 9.7], [0.0, 2.0, 11.69], [-12.73, 0.0, 11.69], [0.0, 0.0, 13.69], [-12.73, 2.0, 13.69], [0.0, 2.0, 15.69], [-12.73, 0.0, 15.69], [0.0, 0.0, 17.69], [-12.73, 2.0, 17.69], [-11.27, 2.89, 30.57], [-0.36, 0.89, 30.7], [-13.69, 2.89, 29.54], [-12.28, 0.89, 29.46], [-0.51, 0.89, 28.24], [-11.53, 2.89, 28.2], [-12.27, 0.89, 26.96], [-13.71, 2.89, 26.91], [-11.32, 2.89, 25.68], [-0.32, 0.89, 25.68], [-13.7, 2.89, 24.45], [-12.26, 0.88, 24.4], [-0.51, 0.9, 23.15], [-11.52, 2.86, 23.13], [-12.29, 0.85, 21.95], [-13.71, 2.88, 21.9], [-11.27, 2.77, 20.56], [-0.42, 0.89, 20.6], [-13.75, 2.79, 19.54], [-12.39, 0.74, 19.57], [-6.56, 2.89, 30.57], [-9.79, 0.89, 30.7], [-8.97, 2.89, 29.54], [-7.56, 0.89, 29.46], [-9.94, 0.89, 28.24], [-6.82, 2.89, 28.2], [-7.55, 0.89, 26.96], [-9.0, 2.89, 26.91], [-6.61, 2.89, 25.68], [-9.74, 0.89, 25.68], [-9.03, 2.88, 24.44], [-7.59, 0.89, 24.41], [-9.96, 0.87, 23.08], [-6.86, 2.89, 23.19], [-7.6, 0.87, 21.96], [-9.04, 2.86, 21.86], [-6.51, 2.86, 20.71], [-9.79, 0.77, 20.34], [-8.72, 2.74, 19.53], [-7.34, 0.75, 19.56], [-1.84, 2.89, 30.57], [-5.08, 0.89, 30.7], [-4.26, 2.89, 29.54], [-2.85, 0.89, 29.46], [-5.23, 0.89, 28.24], [-2.11, 2.89, 28.2], [-2.84, 0.89, 26.96], [-4.29, 2.89, 26.91], [-1.89, 2.89, 25.68], [-5.03, 0.89, 25.68], [-4.28, 2.89, 24.47], [-2.85, 0.9, 24.41], [-5.27, 0.9, 23.16], [-2.08, 2.91, 23.19], [-2.83, 0.93, 21.99], [-4.25, 2.93, 21.97], [-1.88, 2.99, 20.65], [-5.0, 0.98, 20.64], [-4.22, 3.09, 19.59], [-2.87, 1.11, 19.56]], "relaxed_positions_A": [[-11.31, 2.0, 7.7], [-9.9, 0.0, 7.7], [-11.31, 0.0, 9.7], [-9.9, 2.0, 9.7], [-11.31, 2.0, 11.69], [-9.9, 0.0, 11.69], [-11.32, 0.01, 13.69], [-9.89, 2.01, 13.68], [-11.33, 2.02, 15.66], [-9.91, 0.02, 15.64], [-11.23, 0.05, 17.74], [-9.94, 2.04, 17.54], [-8.48, 2.0, 7.7], [-7.07, 0.0, 7.7], [-8.48, 0.0, 9.7], [-7.07, 2.0, 9.7], [-8.48, 2.0, 11.69], [-7.07, 0.0, 11.69], [-8.48, 0.01, 13.7], [-7.07, 2.01, 13.69], [-8.47, 2.02, 15.7], [-7.07, 0.02, 15.72], [-8.59, 0.07, 17.64], [-7.08, 2.1, 17.75], [-5.66, 2.0, 7.7], [-4.24, 0.0, 7.7], [-5.66, 0.0, 9.7], [-4.24, 2.0, 9.7], [-5.66, 2.0, 11.69], [-4.24, 0.0, 11.69], [-5.66, 0.0, 13.7], [-4.25, 2.0, 13.68], [-5.68, 2.0, 15.72], [-4.27, -0.02, 15.65], [-5.63, 0.04, 17.88], [-4.2, 1.92, 17.5], [-2.83, 2.0, 7.7], [-1.41, 0.0, 7.7], [-2.83, 0.0, 9.7], [-1.41, 2.0, 9.7], [-2.83, 2.0, 11.69], [-1.41, 0.0, 11.69], [-2.83, -0.01, 13.69], [-1.4, 2.0, 13.68], [-2.81, 1.97, 15.65], [-1.39, -0.02, 15.67], [-2.82, -0.13, 17.57], [-1.48, 1.95, 17.72], [0.0, 2.0, 7.7], [-12.73, 0.0, 7.7], [0.0, 0.0, 9.7], [-12.73, 2.0, 9.7], [0.0, 2.0, 11.69], [-12.73, 0.0, 11.69], [0.01, 0.0, 13.7], [-12.74, 2.01, 13.69], [0.01, 2.0, 15.76], [-12.73, 0.02, 15.71], [-0.04, 0.05, 17.78], [-12.63, 2.07, 17.67], [-11.43, 2.54, 30.6], [-0.52, 0.54, 30.74], [-13.84, 2.54, 29.57], [-12.44, 0.54, 29.5], [-0.67, 0.54, 28.28], [-11.69, 2.54, 28.23], [-12.43, 0.54, 26.99], [-13.87, 2.54, 26.95], [-11.48, 2.54, 25.72], [-0.48, 0.54, 25.72], [-13.87, 2.54, 24.46], [-12.41, 0.53, 24.42], [-0.67, 0.54, 23.17], [-11.68, 2.51, 23.14], [-12.43, 0.5, 21.94], [-13.86, 2.52, 21.9], [-11.45, 2.43, 20.52], [-0.6, 0.51, 20.64], [-14.01, 2.41, 19.52], [-12.6, 0.39, 19.55], [-6.71, 2.54, 30.6], [-9.95, 0.54, 30.74], [-9.13, 2.54, 29.57], [-7.72, 0.54, 29.5], [-10.1, 0.54, 28.28], [-6.98, 2.54, 28.23], [-7.71, 0.54, 26.99], [-9.16, 2.54, 26.95], [-6.77, 2.54, 25.72], [-9.9, 0.54, 25.72], [-9.21, 2.53, 24.44], [-7.75, 0.54, 24.45], [-10.13, 0.52, 23.11], [-7.03, 2.54, 23.23], [-7.76, 0.53, 21.99], [-9.2, 2.51, 21.89], [-6.69, 2.53, 20.76], [-9.9, 0.46, 20.46], [-8.92, 2.46, 19.51], [-7.47, 0.48, 19.55], [-2.0, 2.54, 30.6], [-5.23, 0.54, 30.74], [-4.42, 2.54, 29.57], [-3.01, 0.54, 29.5], [-5.39, 0.54, 28.28], [-2.27, 2.54, 28.23], [-3.0, 0.54, 26.99], [-4.45, 2.54, 26.95], [-2.05, 2.54, 25.72], [-5.19, 0.54, 25.72], [-4.45, 2.54, 24.49], [-2.99, 0.54, 24.46], [-5.44, 0.55, 23.2], [-2.23, 2.55, 23.23], [-3.0, 0.58, 22.03], [-4.43, 2.57, 22.01], [-2.1, 2.61, 20.7], [-5.17, 0.6, 20.69], [-4.45, 2.67, 19.58], [-3.07, 0.73, 19.57]], "largest_force_eV_per_A": 0.079}, "run_times": ["structure search with the learned potential PET-MAD and D3 (120 atoms): 150 s on 16 vCPUs (AMD EPYC).", "r²SCAN+rVV10 relaxation of a slab in our DFT code, 12 runs (60 to 120 atoms): 118 to 4,979 s each on 16 vCPUs (AMD EPYC, Intel Xeon).", "r²SCAN+rVV10 single point of a slab in our DFT code, 3 runs (120 atoms): 302 to 1,281 s each on 60 vCPUs (AMD EPYC, Intel Xeon).", "r²SCAN+rVV10 single point of a slab in our DFT code, 4 runs (60 atoms): 45 to 146 s each on 16 vCPUs (Intel Xeon).", "r²SCAN+rVV10 single point of a slab in our DFT code, with no result as it stopped with an error, 6 runs: 645 to 1,686 s each on 16 vCPUs (Intel Xeon)."]}